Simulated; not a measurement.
{"formula": "Rb3Sm3ZrSe8", "space_group": "R-3m", "property": "relaxed structure and formation energy", "method": {"name": "r²SCAN+rVV10", "program": "our DFT code"}, "notes": ["A learned potential took the relaxation's first steps, and DFT finished it. No distortion of lower symmetry was looked for, except any that an order of spins or orbitals brings, so the crystal may be unstable against one.", "The hull is built from a list of measured and predicted phases of these elements, in the same method. Most of those were relaxed by a learned potential and then loosely by DFT, which in a few left the potential's cell as it was.", "A label such as Se1 counts that element's sites, in the structure's order.", "Our list of phases has no other structure of this formula, so none was compared.", "Sm is calculated as trivalent, with its 4f electrons held in the core, so their moment and levels are left out. Its PAW file is pslibrary's, regenerated with an added f projector that was set by agreement with VASP.", "Holding 4f in the core leaves false steps in formation energy from one lanthanide to the next. The energy above the hull mostly cancels these steps. A frozen 4f shell overstates the lanthanides' contraction. In our r²SCAN tests against measured cells, insulators' volumes were typically 2% too large with Pr or Nd and 1 to 2% too small with Dy to Tm, against 0.5% too large with Y, La or Lu. Sm's empty 4f level may really lie below the conduction band, and narrow the gap.", "The gap in r²SCAN+rVV10 is typically 20 to 30% too narrow, by our tests."], "structure": {"cell": {"a": 8.332, "c": 24.143}, "sites": [["Rb", "9d", 0.5, 0, 0.5], ["Sm", "9e", 0.5, 0, 0], ["Zr", "3a", 0, 0, 0], ["Se", "6c", 0, 0, 0.2662], ["Se", "18h", 0.1568, 0.8432, 0.064]], "relaxed_in": "r²SCAN+rVV10", "before_relaxation": {"source": "a calculated one from the Alexandria database", "space_group": "R-3m", "cell": {"a": 8.419, "c": 24.552}, "sites": [["Rb", "9d", 0.5, 0, 0.5], ["Sm", "9e", 0.5, 0, 0], ["Zr", "3a", 0, 0, 0], ["Se", "6c", 0, 0, 0.2669], ["Se", "18h", 0.1566, 0.8434, 0.0632]]}}, "values": {"formation_energy_eV_per_atom": -1.929, "energy_above_hull_meV_per_atom": 13, "band_gap_eV": 1.71, "gap_is_direct": true, "least_direct_gap_eV": 1.71, "density_g_per_cm3": 4.91, "volume_Å3_per_atom": 32.25, "magnetic_order_without_4f_moments": "none", "dimensions_of_bonding": 3, "is_polar": false, "nearest_neighbours_Å": {"Zr–Se": 2.74, "Sm–Se": 2.9, "Rb–Se": 3.4}, "neighbours": {"Rb": "6 Se (2 at 3.40 and 4 at 3.41 Å)", "Sm": "6 Se (2 at 2.90 and 4 at 2.92 Å) [SmSe₆ octahedron, angles 82 to 98°]", "Zr": "6 Se at 2.74 Å [ZrSe₆ octahedron]", "Se1": "3 Sm at 2.90 Å and 3 Rb at 3.40 Å", "Se2": "1 Zr at 2.74 Å, 2 Sm at 2.92 Å and 2 Rb at 3.41 Å"}, "lowest_mixture_of_other_formulas": [{"formula": "RbSmSe2", "space_group": "R-3m", "share_of_atoms": 0.8, "formation_energy_eV_per_atom": -2.035, "structure_is_from": "the Materials Project"}, {"formula": "ZrSe2", "space_group": "P-3m1", "share_of_atoms": 0.2, "formation_energy_eV_per_atom": -1.57, "structure_is_from": "the Materials Project"}], "energy_above_that_mixture_meV_per_atom": 13}, "notes_on_the_results": {"notes": ["Through its 6 Se, Sm shares edges with 4 Sm and 2 Zr. Through its 6 Se, Zr shares edges with 6 Sm. That count leaves out Rb.", "The formation energy is relative to bcc Rb, rhombohedral Sm, ω-Zr (lower in r²SCAN+rVV10 than its usual form) and trigonal Se.", "No moments survive from a start with parallel spins.", "The band gap is direct, at Γ."], "on_the_method": {"known_error": "On compounds with a large volume per atom in our tests, it missed measured formation enthalpies by 0.06 eV per atom and volumes by 1.7% on average. Its competing phases and elements may have used any of our builds. Put on one zero, their energies agreed within 0.13 meV per atom in nine of ten, but about one magnetic run in fifty ended in another state."}}, "run_times": {"relaxation_and_ground_state": ["The learned potential PET-OMat, first guess at the structure, which DFT may not use (15 atoms): 9 s on 4 vCPUs (AMD EPYC).", "Our DFT code, r²SCAN+rVV10 single point, 2 runs (15 atoms): 30 s (108 k-points) and 37 s (25 k-points, spin-polarised) on 4 vCPUs (Intel Xeon).", "Our DFT code, r²SCAN+rVV10 relaxation (15 atoms, 25 k-points, 5 steps): 13 s on 16 vCPUs (Intel Xeon).", "Our DFT code, r²SCAN+rVV10 single point with band energies (15 atoms, 25 k-points, bands at 28 k-points): 12 s on 16 vCPUs (Intel Xeon).", "Our DFT code, r²SCAN+rVV10 single point with band energies (15 atoms, 25 k-points, bands at 3 k-points): 18 s on 4 vCPUs (Intel Xeon).", "Together these used 13 vCPU-minutes."]}}